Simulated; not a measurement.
{"material": "amorphous As₃₂S₆₈", "family": "chalcogenide glasses", "design": {"Ge": 0, "As": 32, "Sb": 0, "Si": 0, "Ga": 0, "chalcogens": {"S": 100}}, "nominal_atomic_percent": {"As": 32, "S": 68.0}, "method": "A learned potential (a NEP fitted to r²SCAN-D3) cooled 16 melts of about 400 atoms from 1400 K at 0.5 K/ps in LAMMPS. The melts were cooled under 0.1 GPa, which was then released. The densities and neighbours are the potential's, at 300 K, over the 16 that stayed amorphous. The mean coordination counts an atom's neighbours, which lie within 1.18 times the sum of the covalent radii. The neighbours are counted in the same way. The rest are means over small cells, which the potential quenched faster. r²SCAN-D3 in the DFT code relaxed the atoms without spin, in a cell whose volume the potential had set, and HSE06 was run on the result. A gap lies between a cell's highest filled and lowest empty levels at Γ. The gap without tail states leaves about four orbitals per hundred atoms out of each band. The formation energy is from the elements' crystals, with no correction. The quench is many orders of magnitude faster than any real melt's, and the glass has no hydrogen or pores, so a deposited film may be denser or lighter. This composition may crystallise or unmix when it is really melted. In tests r²SCAN-D3 lowered the potential's resting cells by 20 to 75 meV/atom, so the potential's structures are approximate.", "check_against_measurements": {"summary": "This method's density was compared with 44 bulk chalcogenide glasses. It was 5% low on average and 12% low at worst, and a change between any two was off by 4.4% (root mean square). Between like glasses of one series it did no better than keeping the volume of an atom constant. The error follows the composition, for a reason that is unchecked. Ge–As–Se glasses with at most 25% Ge and at least 60% Se were 6 to 10% too light and GeS₂ 12%, while selenides with 33 to 40% Ge were within 2%, glasses with Ga within about 3%, and tellurides 0 to 5% too light. The number density is the same quantity over the known mean mass, so it has the same errors. No deposited film was compared, and nor was any gap, formation energy or coordination number.", "properties": {"density": {"bar": "met", "least_change_taken_as_resolved": "13%"}, "number density": {"bar": "met", "least_change_taken_as_resolved": "13%"}}}, "density_g_per_cm3": {"mean": 2.777, "standard_error": 0.008}, "atoms_per_nm3": {"mean": 36.535, "standard_error": 0.106}, "mean_coordination": {"mean": 2.318, "standard_error": 0.001}, "formation_energy_ev_per_atom": {"mean": -0.031, "standard_error": 0.003}, "r2scan_gap_ev": {"mean": 0.901, "standard_error": 0.181}, "r2scan_gap_without_tail_states_ev": {"mean": 2.072, "standard_error": 0.053}, "hse06_gap_ev": {"mean": 1.421, "standard_error": 0.224}, "hse06_gap_without_tail_states_ev": {"mean": 2.708, "standard_error": 0.055}, "each_glass_density_g_per_cm3": [2.824, 2.77, 2.794, 2.807, 2.776, 2.752, 2.802, 2.773, 2.757, 2.809, 2.801, 2.777, 2.784, 2.729, 2.696, 2.783], "neighbours": {"As": {"As": {"number": 0.006, "distance_angstrom": 2.536}, "S": {"number": 3.0, "distance_angstrom": 2.291}}, "S": {"As": {"number": 1.412, "distance_angstrom": 2.291}, "S": {"number": 0.582, "distance_angstrom": 2.054}}}, "small_cells": {"asked": 6, "relaxed": 6, "with_hse06": 6, "whose_relaxation_ended_early": 0, "with_crystalline_order": 0}, "run_times": ["a learned potential's quench at 0.5 K/ps in LAMMPS, 4 melts to a run, 4 runs (400 atoms): 6,126 to 6,547 s each on 4 vCPUs (AMD EPYC).", "a learned potential's quench of 6 small cells in LAMMPS (81 atoms): 307 s on 4 vCPUs (AMD EPYC).", "r²SCAN-D3 relaxation, 6 runs (81 to 82 atoms): 85 to 396 s each on 16 vCPUs (AMD EPYC, Intel Xeon).", "r²SCAN-D3 single point, 6 runs (81 to 82 atoms): 8 to 26 s each on 16 vCPUs (AMD EPYC, Intel Xeon).", "HSE06 single point, 6 runs (81 to 82 atoms): 21 to 49 s each on 16 vCPUs (AMD EPYC, Intel Xeon)."]}